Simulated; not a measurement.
{"formula": "BaCa2Ga2Ge2", "space_group": "Immm", "property": "Bader charges", "method": {"name": "r²SCAN, with Bader's analysis of the density", "program": "our DFT code", "known_error": "In our tests on over 100 crystals, our DFT code's and VASP's mean charges of an element differed by 0.01 e in the median, and by about 0.3 e at most, in perchlorates, where our DFT code's match a calculation with all the electrons."}, "notes": ["A Bader charge is not an oxidation state: in a salt it's usually smaller, and in an alloy it also counts how the atoms share the space.", "Our own script averages the atoms' charges, and gives any maximum of the density on a bond between two like atoms of a non-metal or metalloid to those atoms.", "Electrons between the atoms, as in an electride, count as an atom's unless the density has a maximum there."], "structure": {"cell": {"a": 4.191, "b": 4.782, "c": 18.424}, "sites": [["Ba", "2a", 0, 0, 0], ["Ca", "4j", 0.5, 0, 0.1854], ["Ga", "4i", 0, 0, 0.4307], ["Ge", "4j", 0.5, 0, 0.3527]], "relaxed_in": "r²SCAN", "starting_structure": "a calculated one, made by putting other elements into a structure from the Materials Project or the Crystallography Open Database and relaxing it with the learned potential PET-OMat"}, "values": {"mean_charges_e": {"Ba": 1.16, "Ca": 1.38, "Ga": -0.5, "Ge": -1.46}, "mean_basin_volumes_Å3": {"Ba": 27.1, "Ca": 16.1, "Ga": 24.5, "Ge": 38.1}}, "ground_state": {"method": "r²SCAN", "program": "our DFT code", "energy_above_hull_meV_per_atom": 8, "magnetic_order": "none"}, "run_times": {"this_property": ["Our DFT code, r²SCAN single point with Bader charges (7 atoms, 512 k-points): 25 s on 4 vCPUs (AMD EPYC)."]}}